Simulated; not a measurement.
{"property": "binding of a point defect to a dislocation", "host": "GaAs", "host_structure": "zinc-blende", "dislocation": "Frank partial of vacancy type", "burgers_vector": "1/3⟨111⟩, 3.27 Å long", "line": "⟨110⟩", "fault_plane": "{111}", "core": "Ga core", "form": "a bonding that the learned potential proposed, split or spread over 8 Å", "defect": "C in place of Ga", "series": ["Substitutes for Ga, and its vacancy, at the Frank partial of vacancy type (Ga core) in GaAs, by defect", "C in place of Ga at the dislocations of GaAs, by dislocation"], "definition": "The defect's energy in the perfect crystal less that at its best place found at the core, each over the same cell without it, so that a positive value means attraction. The defect is defined by the atoms added and removed, and may take any shape. The main value has the Fermi level at the middle of each method's own gap, and on each side the charge that HSE06 makes stable there, among those found. The cores' own bands keep their filling. The guest has left its site and is bonded to Ga, as when it changes places with a neighbour, both at the core and in the perfect crystal. No start had the guest and that neighbour far apart, which may be lower still.", "cell": "A periodic cell of 616 atoms, 16.0 Å long along the line, has two straight dislocations of opposite sign, joined by a ribbon of intrinsic stacking fault. Each lies 18 Å from the nearest other, and the cell was strained to cancel its mean stress, except along the line. The two cores are chemically unlike, and can carry opposite charges, which shifts each one's electrostatic potential. One dislocation takes the defect.", "method": "Plane-wave PAW DFT in our DFT code, at 0 K, with no vibrations or spin–orbit coupling. Every run has a cutoff of 330 eV (the middle of its fade, and below the program's default for many elements), with our DFT code's larger frozen core for As, and Gaussian smearing of 0.01 eV. r²SCAN relaxed the structures, at its own lattice. The values in HSE06 and a dielectric-dependent r²SCAN hybrid (8.6% exact exchange, which is 1/ε∞ in r²SCAN) are single points on those. Each supercell's energy follows our DFT code's search for lower electronic states, magnetic ones included. The reference is a perfect supercell of 576 atoms with the same length along the line. Forces are under 0.02 eV/Å, at the k-point (¼, ¼, ¼). Charged cells have Kumagai and Oba's correction, with r²SCAN's static permittivity (a mean of 13.7), and the two cells are aligned by the potential at the atoms farthest from the cores. A charge counts only where our own test finds its carriers bound to the defect, and not spread through the cell or along a core. A carrier that only a hybrid's own relaxation would trap is missed.", "search": "At the core the learned potential PET-MAD made 62 relaxations, from unlike sites and from random leaps. At each charge of the main search another learned potential relaxed 42 starts. DFT relaxed 41 structures: the lowest of those and some sites picked for their strain or bonding, and at other charges its own lowest and some with a bond opened, and some in which the guest had changed places with a neighbour, on selected bonds only. The perfect crystal was searched likewise, with 17 in DFT, some from such a change of places.", "known_errors": "This kind of calculation missed its small check against measurements. In Si, r²SCAN binds neutral O 44% and neutral B 90% more strongly than measured, and neutral Au 53% more weakly, though measurements average over sites. A weaker check of sites, mostly against images of nitride alloys, passed with 9 of 10: in eight cases in GaN, AlN and diamond (four from one experiment) r²SCAN puts the solute on the observed side of the core, as its size alone would, and in GaN it picks the dislocation that gathers more Al, but not the one that gathers more Mg. Binding energies in other hosts, and the charge levels, are unchecked. In 15 repeats, a cell with 1.8 times the atoms changed r²SCAN's binding by 0.025 eV (3%) on average, and by up to 0.08 eV (20%) for a charged dopant in GaAs. In 5, a longer line changed it by 0.016 eV (1%) on average. In 29 random cases, two searches from different seeds, one twice as wide and neither with exchanges of atoms, gave main values within 0.05 eV in 25. For a vacancy and an interstitial in SiC they differed by 0.6 and 0.7 eV (19 and 66%). In 6 cases the energy at some charge differed by over 0.1 eV, so the other charges and the levels are less sure. On 67 bindings in 14 semiconductors, r²SCAN in VASP differed by 0.024 eV (2%) on average, and at most by 0.18 eV (43%), for Cu in InP. That leaves out five in which VASP ended in another spin state, and those in which it gave no value. In 58 tests of r²SCAN, PBEsol and RPBE on small cells, these settings gave forces within 0.5% of those at 600 eV with the default cores.", "doubts": ["A charged defect's binding here includes the electrostatic potential of a charged line, which depends on the distance to the other core, and in a real crystal on its screening."], "charge": {"at_the_core": -1, "in_the_perfect_crystal": 1}, "binding_energy_eV": {"r²SCAN": 1.77, "HSE06": 1.71, "dielectric-dependent r²SCAN hybrid": 1.86}, "agreement": "All find attraction. They span 0.15 eV, or 8% of their mean size.", "by_charge": {"+1": {"r²SCAN at the core": "1 As + 3 Ga at 1.99–2.07 Å, 0.0 μB", "r²SCAN in the perfect crystal": "1 As + 3 Ga at 2.01–2.11 Å, 0.0 μB", "binding_eV": {"r²SCAN": 1.45, "HSE06": 1.51}}, "0": {"r²SCAN at the core": "1 As + 3 Ga at 2.01–2.07 Å, 1.0 μB", "r²SCAN in the perfect crystal": "1 As + 3 Ga at 2.06–2.08 Å, 1.0 μB", "binding_eV": {"r²SCAN": 1.45}}, "−1": {"r²SCAN at the core": "1 As + 3 Ga at 2.01–2.07 Å, 0.0 μB", "r²SCAN in the perfect crystal": "3 Ga + 1 As at 2.04–2.06 Å, 0.0 μB", "binding_eV": {"r²SCAN": 2.07, "HSE06": 2.16}}, "−2": {"r²SCAN at the core": "1 As + 2 Ga at 1.91–2.02 Å, 1.0 μB", "r²SCAN in the perfect crystal": "3 Ga + 1 As at 2.02–2.03 Å, 1.0 μB, and metastable, as freeing carriers to a band gains 0.58 eV"}, "−3": {"r²SCAN at the core": "1 As + 2 Ga at 1.89–1.98 Å, 0.0 μB, but not stable while the clean core is neutral, so the core itself may hold these carriers", "r²SCAN in the perfect crystal": "leaves electrons in a band"}}, "charge_levels": {"about": "Transitions between the charges that count, in eV above the perfect crystal's valence edge, so with no shallow, hydrogen-like ones. HSE06 has only the charges that r²SCAN makes stable, or nearly so, in or near its gap, at the core or in the crystal. The core's are given only within the window in which the clean core stays neutral, as judged by the clean array's bands and by opening a bond to trap two carriers.", "r²SCAN": {"crystal's_gap": 0.96, "in_the_perfect_crystal": {"+1/0": 0.46, "0/−1": 0.79}, "window": [0.09, 0.85], "at_the_core": {"+1/−1": 0.32, "−1/−2": 0.68}, "binding_eV_with_the_Fermi_level_at_the_window's_ends": [1.45, 2.23]}, "HSE06": {"crystal's_gap": 1.36, "in_the_perfect_crystal": {"+1/0": 0.75, "0/−1": 1.06}, "window": [0.1, 1.22], "at_the_core": {"+1/−1": 0.58, "−1/−2": 1.02}, "binding_eV_with_the_Fermi_level_at_the_window's_ends": [1.51, 2.36]}}, "by_place": {"about": "r²SCAN's binding at each unlike place that it relaxed, with the charge +1 there and in the perfect crystal. It leaves out 3 where the defect didn't hold that charge or the other dislocation changed, which may be lower. In the crystal the guest has changed places with a neighbour, so a place where it has kept its site is omitted, unless that is the best. Where the guest has left its site, x and y are its own, and the volume is that site's.", "columns": ["x from the core's middle (Å)", "y", "the clean site's volume (% over the crystal's)", "nearest atoms", "binding (eV)"], "rows": [[-0.2, -3.7, -3.0, "1 As + 3 Ga at 1.99–2.07 Å", 1.45], [-1.3, -0.6, 9.4, "1 As + 3 Ga at 2.01–2.06 Å", 1.05], [-2.4, 2.5, -3.2, "1 As + 3 Ga at 1.94–2.10 Å", 0.72], [-1.3, -0.6, 9.4, "3 Ga + 1 As at 2.04–2.10 Å", 0.36], [-1.3, -0.6, 9.4, "3 Ga + 1 As at 2.05–2.11 Å", 0.36]]}, "structures_in_r²SCAN": {"about": "Of the main states. Atoms are given in Å from the guest, with z along the line, and at the core y normal to {111}. The crystal's nearest neighbours are 2.45 Å apart. A Löwdin charge depends on its basis, and suits only a comparison of the two places.", "clean_core": {"period_ang": 8.02, "in_8.02_ang_of_line": {"rings_of_3_4_5_or_7_atoms": {"4": 2, "5": 7, "7": 6}, "atoms_without_their_four_usual_neighbours": {"As bonded to 5 Ga": 2, "Ga bonded to 3 As and 1 Ga": 6}}, "shortest_and_longest_bonds_ang": {"Ga–As": [2.38, 2.72], "Ga–Ga": [2.4, 2.47]}, "least_and_greatest_bond_angle_deg": [75, 157]}, "at_the_core": {"ang_from_the_core's_middle": 1.5, "side": "the extra half-plane's (compressed)", "clean_site's_Voronoi_volume_percent_over_the_crystal's": 9.4, "clean_site's_neighbours": {"As": 3, "Ga": 1}, "electron's_potential_energy_at_the_clean_site_over_the_far_atoms'_eV": 0.0, "nearest_atoms": "1 As + 3 Ga at 2.01–2.07 Å", "ang_off_its_site": 2.78, "host_atoms_that_moved_over_0.3_bonds": 1, "Lowdin_charge_e": -0.71, "moment_added_to_the_cell_muB": 0.0, "charge_correction_eV": 0.05, "shape": "The guest has left its site and is bonded to Ga, as when it changes places with a neighbour. The clean site is the one that it has left.", "atoms": ["C 0.00 0.00 0.00", "As 1.97 0.30 -0.30", "Ga -0.97 0.69 -1.64", "Ga -0.12 -2.04 0.14", "Ga -0.84 0.72 1.76", "Ga 2.54 0.43 2.20", "As 0.99 -3.02 -1.79", "As -1.03 3.11 -1.74", "As -3.31 -0.03 -1.80", "Ga 3.00 -1.68 -1.55", "As 1.03 -3.00 2.14", "As 0.18 0.12 -3.86", "As -3.20 -0.02 2.17", "As -1.01 3.10 2.18", "As -2.29 -3.20 0.23", "As 2.99 2.35 -1.57", "Ga 1.16 3.85 -0.97", "As 0.33 0.17 4.14", "Ga 1.17 3.89 1.50", "Ga 3.18 -1.87 2.34"]}, "in_the_perfect_crystal": {"nearest_atoms": "1 As + 3 Ga at 2.01–2.11 Å", "ang_off_its_site": 2.38, "host_atoms_that_moved_over_0.3_bonds": 1, "Lowdin_charge_e": -0.68, "moment_added_to_the_cell_muB": 0.0, "charge_correction_eV": 0.06, "shape": "The guest has left its site and is bonded to Ga, as when it changes places with a neighbour.", "atoms": ["C 0.00 0.00 0.00", "As 0.00 -2.01 0.00", "Ga 1.98 0.74 0.00", "Ga -0.99 0.74 -1.72", "Ga -0.99 0.74 1.72", "As 1.14 -3.11 1.98", "As -2.28 -3.11 0.00", "As 1.14 -3.11 -1.98", "As -3.39 0.10 1.97", "As -3.39 0.10 -1.97", "As 3.40 0.11 1.95", "As 3.40 0.11 -1.96", "As -0.01 0.11 3.93", "As -0.01 0.11 -3.93", "As -1.12 3.24 1.95", "As -1.12 3.24 -1.95", "As 2.25 3.24 0.00"]}}, "run_times": ["r²SCAN relaxation of the host alone in the dipole's cell, with a search for lower electronic states, in our DFT code (616 atoms): 56 s on one H200.", "a search of a defect's sites and shapes, with the learned potential PET-MAD, 2 runs (576 to 616 atoms): 250 to 312 s each on 16 vCPUs (AMD EPYC).", "r²SCAN relaxation of the defect in the dipole's cell, with a search for lower electronic states, in our DFT code, 41 runs (616 atoms): 55 to 276 s each on one H100.", "relaxations with a learned potential, and not DFT, 10 runs (576 to 616 atoms): 2 to 18 s each on one shared H100.", "r²SCAN relaxation of the host after the guest has left, in the dipole's cell, with a search for lower electronic states, in our DFT code, 9 runs (616 atoms): 59 to 95 s each on one H100.", "HSE06 single point of the defect in the dipole's cell, with a search for lower electronic states, in our DFT code, 3 runs (616 atoms): 121 to 134 s each on one H100.", "HSE06 single point of the host alone in the dipole's cell, with a search for lower electronic states, in our DFT code (616 atoms): 108 s on one H200.", "r²SCAN relaxation of carriers that the clean core traps, in the dipole's cell, with a search for lower electronic states, in our DFT code, 2 runs (616 atoms): 59 to 102 s each on one H200.", "HSE06 single point of carriers that the clean core traps, in the dipole's cell, with a search for lower electronic states, in our DFT code (616 atoms): 102 s on one H200.", "dielectric-dependent r²SCAN hybrid single point of the defect in the dipole's cell, with a search for lower electronic states, in our DFT code (616 atoms): 157 s on one H100.", "dielectric-dependent r²SCAN hybrid single point of the host alone in the dipole's cell, with a search for lower electronic states, in our DFT code (616 atoms): 134 s on one H200.", "r²SCAN relaxation of the host alone in the perfect supercell, with a search for lower electronic states, in our DFT code (576 atoms): 41 s on one H100.", "r²SCAN relaxation of the defect in the perfect supercell, with a search for lower electronic states, in our DFT code, 7 runs (576 atoms): 44 to 136 s each on one H200.", "r²SCAN relaxation of the defect in the perfect supercell, with a search for lower electronic states, in our DFT code, 10 runs (576 atoms): 45 to 163 s each on one H100.", "HSE06 single point of the defect in the perfect supercell, with a search for lower electronic states, in our DFT code, 3 runs (576 atoms): 92 to 110 s each on one H100.", "HSE06 single point of the host alone in the perfect supercell, with a search for lower electronic states, in our DFT code (576 atoms): 87 s on one H200.", "dielectric-dependent r²SCAN hybrid single point of the defect in the perfect supercell, with a search for lower electronic states, in our DFT code (576 atoms): 124 s on one H100.", "dielectric-dependent r²SCAN hybrid single point of the host alone in the perfect supercell, with a search for lower electronic states, in our DFT code (576 atoms): 114 s on one H200."]}